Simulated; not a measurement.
{"material": "amorphous Zn₆₆In₁₇W₁₇ oxide", "family": "amorphous oxide semiconductors", "design": {"base": "Zn", "second": "In", "second_percent": 17, "third": "W", "third_percent": 17, "fourth": null, "fourth_percent": 0}, "nominal_atomic_percent": {"In": 7.01, "O": 58.76, "W": 7.01, "Zn": 27.22}, "method": "One cell of this glass, which learned potentials quenched from the melt and DFT then relaxed. One cell's values scatter about the glass's. Springs kept the hot anions from pairing. So fast a quench leaves more disorder than a real glass has, and the composition may really crystallise or unmix. VASP then calculated the cells in r²SCAN+rVV10 at one k-point, without spin. A cell counts as relaxed if no force is over 0.15 eV/Å. A learned potential proposes how the ions follow a strain or a field, and directions in which it slides are pinned. That can leave one cell's modulus a fifth too high. The moduli are Voigt's averages, an upper bound. Neighbours are counted within 1.32 times the cation's usual distance to its three nearest anions, and their means are over the cations. The mean bond length averages each kind of bond's median. The formation energy is from the elements' crystals and molecules, whose runs had their own cutoff and k-meshes, with no correction. The electrons' responses are plain r²SCAN's. ε∞ is from our DFT code, by perturbation theory on a 3×3×3 mesh, with the cells as VASP had relaxed them. The ions' part of κ is VASP's, with Born charges from a finite field at one k-point. The spectrum is VASP's, of independent electrons on a 3×3×3 mesh, with the empty bands raised by HSE06's shift. Tauc's line is fitted where α is 30,000 to 200,000 per cm, and no gap is given where it ends well below the cells' lowest transitions. The index is at 633 nm, from our DFT code's ε∞, with that spectrum's dispersion.", "check_against_measurements": {"summary": "Against measurements on dense films and bulk glasses of oxides and oxynitrides, this method's mean error, and its root-mean-square error in a change, were: density 1% low and 5% (45 cases); Young's modulus 18% low and 21% (29 cases); index 1% high and 3% (34 cases); dielectric constant κ 3% low and 37% (76 cases); Tauc gap 13% low and 23% (31 cases, and 1 with no value). Over amorphous materials of all sorts, they were 1% high and 2% for 50 bond lengths, and 1% high and 13% for 53 coordination numbers. No formation energy or thermal conductivity was compared. Those cases had ε∞ from VASP's finite field at one k-point, so the index and κ with our DFT code's ε∞ haven't been compared with measurements.", "properties": {"density": {"bar": "met", "least_change_taken_as_resolved": "12%"}, "Young's modulus": {"bar": "missed, with an error in a change of 21% (23% among films), against a bar of 11% and 64% for predicting no change", "least_change_taken_as_resolved": "26%"}, "refractive index": {"bar": "missed, with an error in a change of 4.1% among films, against a bar of 3.5% and 19% for predicting no change", "least_change_taken_as_resolved": "7%"}, "dielectric constant κ": {"bar": "missed, with an error in a change of 37% (45% among films), against a bar of 15% and 90% for predicting no change", "least_change_taken_as_resolved": "57%"}, "mean bond length": {"bar": "missed, with an error in a change of 2.7% among films, against a bar of 2% and 22% for predicting no change", "least_change_taken_as_resolved": "4%"}, "mean coordination number": {"bar": "missed, with an error in a change of 13% (15% among films), against a bar of 10% and 69% for predicting no change", "least_change_taken_as_resolved": "17%"}}}, "atoms_in_the_cell": {"In": 8, "O": 61, "W": 7, "Zn": 28}, "density_g_per_cm3": 6.321, "youngs_modulus_gpa": 88.904, "mean_coordination": 4.628, "mean_bond_length_angstrom": 1.998, "formation_energy_ev_per_atom": -1.79, "static_dielectric_constant": 14.908, "refractive_index": 2.108, "bulk_modulus_gpa": 84.858, "shear_modulus_gpa": 33.539, "electronic_dielectric_constant": 4.222, "hse06_gap_between_levels_at_gamma_ev": 3.168, "failures": [], "structure_from_the_learned_potential": {"cubic_cell_side_angstrom": 11.024, "positions_angstrom": {"In": [[2.447, 3.903, 9.516], [10.746, 7.329, 5.636], [5.749, 1.404, 1.996], [7.883, 6.568, 7.958], [10.525, 10.423, 3.856], [0.222, 10.78, 0.262], [1.018, 2.271, 4.934], [9.748, 5.256, 2.672]], "O": [[1.044, 0.798, 6.616], [6.202, 7.685, 3.701], [2.081, 3.89, 0.72], [1.305, 7.501, 0.11], [6.658, 8.893, 0.889], [6.441, 10.631, 2.793], [4.589, 8.026, 10.78], [5.623, 3.302, 6.397], [2.896, 2.859, 5.798], [3.674, 1.788, 1.519], [9.518, 2.568, 10.757], [4.479, 0.59, 6.543], [10.043, 7.887, 9.634], [8.513, 3.629, 5.366], [1.003, 2.451, 8.807], [5.738, 4.567, 9.224], [3.489, 9.219, 3.211], [8.857, 5.235, 0.76], [4.333, 9.982, 9.125], [3.561, 6.017, 2.521], [8.978, 4.899, 8.403], [9.056, 8.084, 1.807], [0.727, 1.673, 0.982], [9.119, 10.692, 10.977], [9.17, 0.598, 2.629], [0.301, 3.975, 5.867], [1.878, 3.611, 3.34], [0.585, 6.129, 2.355], [0.437, 9.717, 2.052], [9.358, 10.747, 7.694], [5.992, 5.88, 0.741], [0.408, 10.791, 9.232], [10.18, 1.259, 4.88], [1.685, 1.043, 3.298], [3.52, 5.632, 10.407], [6.521, 6.058, 6.352], [6.556, 2.615, 0.487], [8.725, 9.48, 4.486], [1.753, 6.564, 5.242], [5.051, 7.001, 8.427], [7.315, 2.426, 3.086], [4.845, 1.829, 3.958], [5.405, 0.073, 0.173], [7.134, 6.929, 9.832], [6.485, 9.479, 6.241], [2.399, 10.46, 0.258], [0.66, 9.038, 4.899], [0.571, 5.228, 9.873], [7.125, 5.156, 3.039], [3.787, 2.328, 9.552], [9.895, 3.227, 3.092], [3.909, 8.34, 6.191], [9.105, 7.782, 6.892], [7.107, 9.548, 9.247], [6.905, 1.417, 8.902], [9.65, 2.187, 7.641], [9.276, 6.356, 4.404], [7.581, 1.126, 5.439], [2.022, 7.957, 8.776], [0.348, 6.465, 7.568], [3.14, 5.084, 7.713]], "W": [[8.626, 2.19, 4.266], [0.522, 6.964, 9.309], [4.506, 2.114, 5.665], [5.264, 6.135, 10.067], [0.073, 1.124, 8.041], [2.087, 2.491, 1.905], [5.763, 9.511, 10.39]], "Zn": [[2.063, 5.627, 3.617], [9.135, 9.669, 9.287], [0.022, 7.853, 1.665], [3.283, 7.141, 7.548], [2.772, 8.75, 10.432], [7.189, 4.209, 1.329], [1.735, 4.994, 6.457], [6.906, 10.476, 4.619], [5.715, 7.756, 5.605], [8.094, 1.418, 10.348], [7.512, 5.278, 4.886], [7.993, 7.056, 0.534], [7.924, 1.173, 7.375], [9.811, 4.029, 6.972], [5.422, 6.089, 2.702], [9.557, 4.35, 10.138], [5.125, 4.947, 7.314], [8.482, 9.514, 6.469], [2.337, 5.969, 1.015], [5.278, 9.046, 2.629], [3.513, 0.601, 10.202], [8.223, 10.074, 1.677], [5.672, 2.627, 9.69], [2.344, 10.38, 2.325], [9.795, 2.082, 1.505], [8.171, 7.824, 3.579], [4.807, 9.832, 7.239], [2.555, 8.475, 4.749]]}}, "structure_relaxed_by_dft": {"cubic_cell_side_angstrom": 10.961, "positions_angstrom": {"In": [[2.418, 3.864, 9.475], [10.698, 7.303, 5.665], [5.715, 1.387, 1.95], [7.765, 6.598, 7.936], [10.477, 10.396, 3.85], [0.214, 10.713, 0.263], [1.003, 2.274, 4.934], [9.66, 5.262, 2.678]], "O": [[1.052, 0.781, 6.573], [6.17, 7.645, 3.671], [2.081, 3.874, 0.737], [1.284, 7.448, 0.115], [6.633, 8.798, 0.878], [6.402, 10.559, 2.744], [4.543, 7.946, 10.784], [5.645, 3.284, 6.312], [2.885, 2.867, 5.792], [3.657, 1.75, 1.471], [9.496, 2.483, 10.597], [4.461, 0.583, 6.531], [9.916, 7.779, 9.649], [8.462, 3.612, 5.312], [1.0, 2.418, 8.78], [5.684, 4.56, 9.143], [3.475, 9.134, 3.172], [8.856, 5.192, 0.714], [4.285, 9.859, 9.096], [3.571, 5.954, 2.56], [8.834, 4.899, 8.337], [9.043, 8.036, 1.824], [0.705, 1.658, 1.008], [9.055, 10.602, 10.925], [9.085, 0.652, 2.628], [0.275, 3.997, 5.81], [1.882, 3.59, 3.348], [0.599, 6.083, 2.383], [0.429, 9.684, 2.062], [9.329, 10.721, 7.651], [5.887, 5.7, 0.736], [0.404, 10.678, 9.177], [10.109, 1.262, 4.862], [1.686, 1.031, 3.312], [3.434, 5.618, 10.324], [6.46, 6.038, 6.303], [6.56, 2.57, 0.441], [8.671, 9.455, 4.447], [1.764, 6.55, 5.261], [5.052, 7.017, 8.384], [7.221, 2.469, 3.038], [4.778, 1.781, 3.912], [5.419, 0.043, 0.138], [7.054, 6.937, 9.844], [6.454, 9.433, 6.207], [2.385, 10.401, 0.269], [0.652, 9.016, 4.912], [0.54, 5.145, 9.84], [7.218, 5.185, 2.984], [3.767, 2.309, 9.469], [9.848, 3.231, 3.054], [3.881, 8.315, 6.16], [9.055, 7.791, 6.921], [7.098, 9.488, 9.137], [6.84, 1.399, 8.798], [9.605, 2.205, 7.579], [9.25, 6.343, 4.441], [7.5, 1.127, 5.365], [1.967, 7.896, 8.715], [0.306, 6.378, 7.556], [3.14, 5.05, 7.682]], "W": [[8.56, 2.178, 4.192], [0.494, 6.89, 9.304], [4.489, 2.097, 5.631], [5.195, 6.105, 10.032], [0.059, 1.096, 7.995], [2.078, 2.47, 1.912], [5.765, 9.402, 10.306]], "Zn": [[2.062, 5.574, 3.658], [9.112, 9.584, 9.215], [0.08, 7.816, 1.725], [3.259, 7.104, 7.507], [2.761, 8.718, 10.33], [7.184, 4.179, 1.268], [1.709, 4.964, 6.473], [6.816, 10.409, 4.575], [5.656, 7.722, 5.554], [8.024, 1.352, 10.26], [7.477, 5.255, 4.871], [8.126, 7.042, 0.453], [7.875, 1.222, 7.284], [9.711, 4.056, 6.914], [5.439, 6.046, 2.68], [9.509, 4.279, 10.019], [5.086, 4.908, 7.235], [8.437, 9.506, 6.421], [2.344, 5.935, 1.055], [5.244, 8.963, 2.543], [3.499, 0.603, 10.162], [8.175, 10.014, 1.688], [5.648, 2.629, 9.602], [2.35, 10.333, 2.318], [9.718, 2.122, 1.452], [8.132, 7.778, 3.588], [4.786, 9.771, 7.219], [2.537, 8.45, 4.731]]}}, "run_times": ["r²SCAN response to a field in our DFT code, 4 runs (97 to 104 atoms): 28 to 32 s each on one H100."]}